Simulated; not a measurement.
{"formula": "Sc4Co4Ga", "space_group": "C2/m", "property": "orbital make-up of the electronic states", "method": {"name": "r²SCAN, with Löwdin's projections of the states", "program": "our DFT code", "known_error": "In our tests on 61 crystals, our DFT code and VASP agreed within 0.05 eV on a centre and 1 point on a share nine times in ten, but another choice of orbitals often changes a share by 10 to 60% of itself, and typically moves a centre by 0.1 eV, or by 0.3 for an early metal's d and 0.7 for a metal's p."}, "notes": ["Our DFT code projects the states on free atoms' orbitals, made orthogonal by Löwdin's method, and our own script averages over energy, so counts and shares are approximate.", "A shell's centre is the mean energy of the middle 80% of its filled states, over all its element's atoms, and its marks are the means around their 10% and 90% points. Its count includes its share of the bonds, so a formally empty shell has one too.", "Energies are from the Fermi level, and states are counted down to −12 eV, or −17 for Sc 3d, Ga 4s and Ga 4p. A shell may have gaps between its marks, so its centre is a mean and needn't be a level. Weight in a distant band can pull a mark far out, and the centre too.", "Densities of states are of both spins, and are converged to about 5%, except beside narrow peaks and in dips. Those at the Fermi level are averaged over about 0.1 eV, so beside a steep edge they take in its tail.", "The rest of the states lies in shells that aren't named, such as most elements' outer s, or in no orbital, as between the atoms. Most metals' empty p shells aren't projected on, so their neighbours' counts and shares take in part of that weight.", "The d shell of Sc is wide enough to take in part of the neighbours' states, so its weight in the filled states and at the Fermi level can be too high.", "The remaining notes are on the crystal's structure and ground state.", "r²SCAN puts the magnetic metals Cr, Fe and Co too low in energy beside many of their compounds, so one that has been made can seem unstable, most of all where that element is among its competing phases.", "r²SCAN can give a metal moments that are too large, or that the real one lacks, and can choose the wrong order."], "values": {"filled_shells": {"Sc 3d": {"electrons_per_atom": 1.8, "centre_eV": -1.87, "lower_mark_eV": -3.9, "upper_mark_eV": -0.3}, "Co 3d": {"electrons_per_atom": 7.9, "centre_eV": -2.07, "lower_mark_eV": -3.5, "upper_mark_eV": -0.8}, "Ga 4s": {"electrons_per_atom": 1.3, "centre_eV": -7.09, "lower_mark_eV": -8.3, "upper_mark_eV": -3.2}, "Ga 4p": {"electrons_per_atom": 2.7, "centre_eV": -2.94, "lower_mark_eV": -4.9, "upper_mark_eV": -0.8}}, "states_at_the_fermi_level_per_eV_per_atom": 0.69, "mean_states_per_eV_per_atom_in_ranges_from_the_fermi_level": {"−1.5 to 0 eV": 1.06, "−0.3 to 0 eV": 0.71, "0 to 0.3 eV": 0.53, "0 to 1.5 eV": 1.0}, "shares_at_the_fermi_level_percent": {"Sc 3d": 37, "Co 3d": 36, "Ga 4p": 8, "the rest": 19}, "states_at_the_fermi_level_per_eV_per_atom_of_its_element": {"Sc 3d": 0.58, "Co 3d": 0.55, "Ga 4s": 0.025, "Ga 4p": 0.51}}, "structure": {"cell": {"a": 9.293, "b": 4.019, "c": 8.397, "beta": 110.35}, "sites": [["Sc", "4i", 0.1126, 0, 0.3834], ["Sc", "4i", 0.2485, 0, 0.8408], ["Co", "4i", 0.4059, 0, 0.3794], ["Co", "4i", 0.4597, 0, 0.1452], ["Ga", "2a", 0, 0, 0]], "relaxed_in": "r²SCAN", "starting_structure": "a guess, made by putting other elements into another crystal's structure, and relaxing or resizing it with learned potentials"}, "ground_state": {"method": "r²SCAN", "program": "our DFT code", "energy_above_hull_meV_per_atom": 119, "magnetic_order": "antiferromagnetic"}, "notes_on_the_results": {"notes": ["Within 1.5 eV of the Fermi level the density of states, per eV and atom and averaged over about 0.1 eV, is highest (1.62) at −1.20 eV. Within 1.5 eV of the Fermi level it is lowest (0.45) at +0.20 eV."]}, "run_times": {"this_property": ["Our DFT code, r²SCAN single point with density of states (18 atoms, 175 k-points, 1,260-point k-mesh for the density of states, spin-polarised): 3.4 min on 16 vCPUs (AMD EPYC)."]}}